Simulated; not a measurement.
{"formula": "K2ZrS3", "space_group": "Cmcm", "property": "spin–orbit splittings at the band edges", "method": {"name": "r²SCAN with spin–orbit coupling", "program": "dft", "known_error": "In our tests on 11 semiconductors with no atom heavier than tellurium, r²SCAN's split-off energies were typically 5% under the measured ones (in Carrier and Wei, arXiv:cond-mat/0403409), while its gaps are usually too narrow, and its spin splittings have had only one test against measurement (Sakano et al., arXiv:1205.3005)."}, "notes": ["The bands, and so the gap, were made self-consistent with spin–orbit coupling, with no atom moved.", "The crystal has an inversion, which with time reversal keeps every level twofold, so no band's spins are split.", "Coordinates of k are in the reciprocal axes of the conventional cell.", "The remaining notes are on the crystal's structure and ground state.", "The gap in r²SCAN+rVV10 is typically 20 to 30% too narrow, by our tests."], "values": {"r²SCAN_gap_without_the_coupling_eV": 1.93, "r²SCAN_gap_with_the_coupling_eV": 1.93, "valence_top_at": "zone-boundary point k = (1, 0, 0)", "conduction_bottom_at": "zone-boundary point k = (1, 0, 0)", "valence_spin_splitting_meV": 0, "valence_spin_splitting_coefficient_α_eV_Å": 0, "conduction_spin_splitting_meV": 0, "conduction_spin_splitting_coefficient_α_eV_Å": 0}, "structure": {"cell": {"a": 11.901, "b": 8.382, "c": 6.831}, "sites": [["K", "8g", 0.1623, 0.1657, 0.25], ["Zr", "4c", 0, 0.5896, 0.25], ["S", "4c", 0, 0.8681, 0.25], ["S", "8e", 0.3557, 0, 0]], "relaxed_in": "r²SCAN+rVV10", "starting_structure": "a calculated one from the Open Quantum Materials Database"}, "ground_state": {"method": "r²SCAN+rVV10", "program": "dft", "energy_above_hull_meV_per_atom": 24, "magnetic_order": "none"}, "notes_on_the_results": {"notes": ["Without the coupling, neither edge is a threefold level that lies clear of the other bands, so no split-off energy is given.", "The remaining notes are on the crystal's structure and ground state.", "The crystal lies 24 meV per atom above another structure of this formula, one built by analogy with a form of Na₂ZrS₃, in space group C2/m."]}, "run_times": {"this_property": ["r²SCAN single point, 2 runs (12 atoms): 10 s (128 k-points) and 15 s (36 k-points) on 4 vCPUs.", "r²SCAN single point with band energies (12 atoms, 36 k-points, bands at 58 k-points): 4 s on 16 vCPUs (AMD EPYC).", "r²SCAN single point with band energies (12 atoms, 36 k-points, bands at 20 k-points): 8 s on 4 vCPUs (AMD EPYC).", "r²SCAN+SOC single point with band energies (12 atoms, 36 k-points, with a search for the band edges over many further k-points): 22 s on 16 vCPUs (Intel Xeon).", "Together these used 9.1 vCPU-minutes."]}}